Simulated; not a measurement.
{"property": "hyperfine couplings of a paramagnetic defect, as ESR and ENDOR would see them", "host": "α-Al₂O₃", "formula": "Al2O3", "defect": "an interstitial O next to an interstitial O", "symbol": "O_i–O_i", "charge": -1, "spin_S": "1/2", "method": "Every coupling is calculated by DFT, and not measured, in the plane-wave PAW program VASP 6.6.1 (a patched build), with the tensors as in Szász, Hornos, Marsman and Gali (Phys. Rev. B 88, 075202). Each is under its method's name: the screened hybrid HSE06; DD-PBE0, an unscreened hybrid with a share of 1/ε∞ = 0.322 of exact exchange (with ε∞ from r²SCAN in our DFT code); the meta-GGA r²SCAN; or the GGA PBEsol. With less exact exchange a trapped carrier tends to spread further. The cell has 190 sites, on r²SCAN's lattice from our DFT code, with the Γ point alone, a cutoff of 400 eV and the PAW files Al_GW and O. The starting structure and the spin came from an earlier search over sites, shapes and spins, in r²SCAN and HSE06 in our DFT code. HSE06 relaxed it at that spin, aiming at forces under 0.05 eV/Å. Each method was then made self-consistent at that one structure and spin, from HSE06's orbitals. The contact term includes VASP's perturbative term for the core's polarisation at O, which VASP finds with a GGA's potential in every method. It leaves out the frozen core's polarisation at Al. The calculation is scalar-relativistic, with no spin–orbit coupling, and so has no g shift and no orbital term. It has no vibrations either. Nuclear spins, moments and abundances are from EasySpin's table, after Stone (IAEA INDC(NDS)-0658 and 0650).", "lab_check": "For nuclei other than transition-metal guests' own, the method passed its check against 73 measured couplings of 45 centres: HSE06's median error in a coupling's size was 7%, with 65 within 30%. DD-PBE0's was 7%, r²SCAN's 10% and PBEsol's 19%. HSE06's median error in 16 measured quadrupole couplings' sizes was 8%, and 58 of 71 centres had the point group of their source's model. Signs weren't checked, and many of the measured values were read from abstracts or from others' tables. Another 8 measured centres have no finished calculation.", "known_error": "In tests in HSE06 on a few centres, the largest coupling of the atom with the most spin changed by up to 7% in a cell twice as large (5 centres, in SiC, AlN, Si₃N₄ and HfO₂), by up to 3% with a higher cutoff and finer grids (9 centres), and by under 1% when relaxed further (10). In the first two of those tests, weaker couplings changed by up to 11% and 6%. All of those were at the Γ point. For five more centres in smaller cells of InGaZnO₄, In₂O₃ and ZnO, three of them at a mean-value point, the higher cutoff and finer grids changed none by over 4%. In narrower gaps the spin reaches further, and the errors are larger: for Se⁺ in Si, in PBEsol, 512 sites on a mesh changed the nearest Si's coupling by about 20%, and a weaker one by over a factor of two. Each PAW file was tested on a few small radicals or free ions, against all-electron X2C in PySCF in the same functional, with the coupling's operator by our own code. Each isotope below has VASP's error in a for the worst test with s-like spin, and for the worst with pure p or d spin, whose a comes from polarisation alone, where there was such a test. Those errors are percentages of the all-electron HSE06 value, and a positive one lies on the side away from zero. With p or d spin, much of r²SCAN's and PBEsol's difference from HSE06 in a is this error in the core's treatment, so b and the atoms' spins compare the functionals more fairly. The field gradients weren't tested in that way. Quadrupole couplings of B, Zn, Ga, Ge and In may be somewhat off. Searching 61 defects again, with three times the random moves, found a lower state at 7 of their 183 stable charges (4%).", "definitions": "Couplings are for H = S·A·I, with the state's whole spin S, and include the sign of the isotope's magnetic moment. The isotropic part a is the contact term. The axial part b is half of the dipolar principal value of largest size, so an axial tensor has a + 2b along its axis and a − b across it. At g = 2, 28.0 MHz splits a line by 1 mT. Vzz is the electric field gradient's principal value of largest size, and η is |Vxx − Vyy|/|Vzz|. In the methods other than HSE06, b and Vzz are from the principal values whose axes lie nearest to HSE06's. An atom's spin is the net spin, in electrons, of all the space that is nearer to it than to any other atom, so a vacancy's is shared among its neighbours. The parts by angular momentum are those within its PAW sphere, which misses much of a diffuse orbital and can take in some of a neighbour's. Places are in Å from the defect's middle. They and the axes are in the Cartesian frame of the primitive cell below. A small v is a vacancy.", "notes": ["In the search this charge was never the lowest, at any Fermi level in the gap, so it would be seen only out of equilibrium, as after light or irradiation.", "The quadrupole coupling of Al may be somewhat too small, through its PAW file."], "structure_in_HSE06": {"in_words": "One O lies between the sites, with 4 Al at 1.85 to 2.37 Å and 4 O at 1.90 to 2.29 Å. One O lies 0.73 Å from a 4-fold site of O, with 1 O at 1.40 Å and 3 Al at 1.81 to 2.24 Å. Those two atoms are 2.28 Å apart. Of the host's other atoms, these have drawn apart: Al–O from 1.97 to 2.78 Å, Al–O from 1.97 to 2.59 Å and Al–O from 1.97 to 2.79 Å.", "atoms_as_element_x_y_z_spin": ["O -1.36 0.25 -0.83 0.47", "O 0.66 -0.27 0.09 0.00", "O 1.76 -1.11 -0.08 0.00", "Al 0.40 0.59 -1.48 0.00", "Al 0.56 0.79 1.57 0.00", "Al -1.80 2.03 -0.63 -0.01", "O -1.07 1.14 0.82 0.44", "Al -1.74 -0.66 0.81 -0.01", "O -2.80 0.74 -2.40 0.05", "Al 0.58 -2.29 -0.87 0.00", "O -0.07 -1.01 -2.24 0.02", "Al -1.84 -0.75 -2.93 0.00", "O 1.31 2.01 0.18 0.00", "O -0.39 2.06 -2.11 0.00", "O -0.35 -0.73 2.31 0.00", "O -3.50 -0.64 0.12 0.00"]}, "spin_on_all_atoms_by_element": {"HSE06": {"Al": -0.02, "O": 1.02}, "DD-PBE0": {"Al": -0.02, "O": 1.02}, "r²SCAN": {"Al": -0.01, "O": 1.01}, "PBEsol": {"Al": 0.0, "O": 1.0}}, "isotopes": {"¹⁷O": {"I": "5/2", "γ/2π_MHz/T": -5.774, "Q_barn": -0.0256, "natural_abundance_percent": 0.038, "tests_on_radicals": {"with s-like spin": {"all_electron_a_in_HSE06_MHz": -275, "VASP's_error_percent": {"HSE06": 3, "r²SCAN": 15, "PBEsol": 6}}, "with pure p spin": {"all_electron_a_in_HSE06_MHz": -58.8, "VASP's_error_percent": {"HSE06": 5, "r²SCAN": 69, "PBEsol": 19}}, "VASP's_error_in_b_in_HSE06_percent": 2}}, "²⁷Al": {"I": "5/2", "γ/2π_MHz/T": 11.103, "Q_barn": 0.1466, "natural_abundance_percent": 100.0, "tests_on_radicals": {"with s-like spin": {"all_electron_a_in_HSE06_MHz": 640, "VASP's_error_percent": {"HSE06": -1, "r²SCAN": -5, "PBEsol": 0}}, "with pure p spin": {"all_electron_a_in_HSE06_MHz": -118, "VASP's_error_percent": {"HSE06": 4, "r²SCAN": 11, "PBEsol": -4}}, "VASP's_error_in_b_in_HSE06_percent": 0}}}, "about_the_shells": "No symmetry was imposed on the runs. The approximate point group has those of the crystal's operations that keep the nearby atoms within 0.07 Å (0.2 Å in a flexible network, if its bonds match), and the main spins and their couplings within 15%, in HSE06 or on a mesh if one was run. Spins and tensors are averaged over it, since the supercell and its k-point often have less symmetry than the defect. Where they split like nuclei by more than that, the group found is too low. A shell is the nuclei of one element that lie about as far from the defect's middle and whose principal values match within about 5% of the largest, by symmetry or by chance. Its values are their mean, and its place, neighbours and axis are those of one of them. Only the defect's own atoms, those with the most spin and the most strongly coupled are given, and none that lies nearly as close to the defect's image in the next cell. The values are for one frozen structure, whose spin can be gathered on fewer atoms than ESR finds. A real centre that hops or tunnels between like distortions shows their average, and one on another of the host's sites may differ.", "approximate_point_group": "C1", "shells": [{"nucleus": "¹⁷O", "count": 1, "role": "the defect's own", "place_Å": "-1.07 1.14 0.82", "from_the_nearest_atom_with_the_most_spin_Å": 1.9, "neighbours": "3 Al at 1.82 to 1.92 Å and 1 O at 1.90 Å", "spin_on_each_atom": {"HSE06": 0.44, "DD-PBE0": 0.447, "r²SCAN": 0.428, "PBEsol": 0.407}, "spin_in_its_sphere_in_HSE06": {"s": 0.01, "p": 0.391}, "isotropic_a_MHz": {"HSE06": -56.3, "DD-PBE0": -61.6, "r²SCAN": -76.6, "PBEsol": -38.1}, "core's_part_of_a_in_HSE06_MHz": 66.1, "axial_b_MHz": {"HSE06": -78.2, "DD-PBE0": -79.7, "r²SCAN": -76.3, "PBEsol": -70.4}, "principal_values_in_HSE06_MHz": [-213, 22.3, 21.7], "axis_of_b_in_HSE06": "0.01 0.51 0.86", "quadrupole_coupling_eQVzz/h_MHz": {"HSE06": -5.61, "DD-PBE0": -5.78, "r²SCAN": -5.29, "PBEsol": -4.77}, "η_in_HSE06": 0.49}, {"nucleus": "¹⁷O", "count": 1, "role": "the defect's own and the one with the most spin in HSE06", "place_Å": "-1.36 0.25 -0.83", "neighbours": "3 Al at 1.85 to 1.91 Å and 1 O at 1.90 Å", "spin_on_each_atom": {"HSE06": 0.472, "DD-PBE0": 0.48, "r²SCAN": 0.459, "PBEsol": 0.436}, "spin_in_its_sphere_in_HSE06": {"s": 0.008, "p": 0.417}, "isotropic_a_MHz": {"HSE06": -42.5, "DD-PBE0": -46.9, "r²SCAN": -68.5, "PBEsol": -28.4}, "core's_part_of_a_in_HSE06_MHz": 70.6, "axial_b_MHz": {"HSE06": -83.2, "DD-PBE0": -84.9, "r²SCAN": -81.3, "PBEsol": -75.2}, "principal_values_in_HSE06_MHz": [-209, 40.7, 40.7], "axis_of_b_in_HSE06": "0.31 0.36 0.88", "quadrupole_coupling_eQVzz/h_MHz": {"HSE06": -7.06, "DD-PBE0": -7.26, "r²SCAN": -6.77, "PBEsol": -6.19}, "η_in_HSE06": 0.48}, {"nucleus": "¹⁷O", "count": 1, "role": "the defect's own", "place_Å": "0.66 -0.27 0.09", "from_the_nearest_atom_with_the_most_spin_Å": 2.28, "neighbours": "1 O at 1.40 Å and 3 Al at 1.81 to 2.24 Å", "spin_on_each_atom": {"HSE06": 0.002, "DD-PBE0": 0.001, "r²SCAN": 0.003, "PBEsol": 0.003}, "spin_in_its_sphere_in_HSE06": {"s": -0.001, "p": 0.005}, "isotropic_a_MHz": {"HSE06": 14.4, "DD-PBE0": 15.5, "r²SCAN": 12.9, "PBEsol": 10.0}, "core's_part_of_a_in_HSE06_MHz": 1.23, "axial_b_MHz": {"HSE06": -1.09, "DD-PBE0": -1.17, "r²SCAN": -1.05, "PBEsol": -0.96}, "principal_values_in_HSE06_MHz": [16.4, 14.6, 12.2], "quadrupole_coupling_eQVzz/h_MHz": {"HSE06": -17.7, "DD-PBE0": -17.9, "r²SCAN": -17.7, "PBEsol": -16.9}, "η_in_HSE06": 0.23}, {"nucleus": "²⁷Al", "count": 1, "place_Å": "-1.74 -0.66 0.81", "from_the_nearest_atom_with_the_most_spin_Å": 1.91, "neighbours": "7 O at 1.89 to 2.17 Å", "spin_on_each_atom": {"HSE06": -0.007, "DD-PBE0": -0.009, "r²SCAN": -0.006, "PBEsol": -0.003}, "spin_in_its_sphere_in_HSE06": {"s": -0.004, "p": -0.004}, "isotropic_a_MHz": {"HSE06": -40.5, "DD-PBE0": -44.6, "r²SCAN": -33.3, "PBEsol": -26.6}, "axial_b_MHz": {"HSE06": 0.9, "DD-PBE0": 0.96, "r²SCAN": 0.79, "PBEsol": 0.75}, "principal_values_in_HSE06_MHz": [-42.2, -40.6, -38.7], "quadrupole_coupling_eQVzz/h_MHz": {"HSE06": 3.63, "DD-PBE0": 3.66, "r²SCAN": 3.52, "PBEsol": 3.51}, "η_in_HSE06": 0.58}, {"nucleus": "¹⁷O", "count": 1, "place_Å": "-0.08 2.23 2.46", "from_the_nearest_atom_with_the_most_spin_Å": 4.05, "neighbours": "4 Al at 1.81 to 2.03 Å", "spin_on_each_atom": {"HSE06": 0.036, "DD-PBE0": 0.034, "r²SCAN": 0.04, "PBEsol": 0.044}, "spin_in_its_sphere_in_HSE06": {"s": 0.003, "p": 0.03}, "isotropic_a_MHz": {"HSE06": -24.6, "DD-PBE0": -24.7, "r²SCAN": -27.0, "PBEsol": -24.2}, "core's_part_of_a_in_HSE06_MHz": 4.92, "axial_b_MHz": {"HSE06": -6.61, "DD-PBE0": -6.32, "r²SCAN": -7.34, "PBEsol": -7.68}, "principal_values_in_HSE06_MHz": [-37.8, -18.0, -18.0], "axis_of_b_in_HSE06": "0.61 0.45 0.66", "quadrupole_coupling_eQVzz/h_MHz": {"HSE06": 1.93, "DD-PBE0": 1.97, "r²SCAN": 1.83, "PBEsol": 1.7}, "η_in_HSE06": 0.72}, {"nucleus": "¹⁷O", "count": 1, "place_Å": "-2.80 0.74 -2.40", "from_the_nearest_atom_with_the_most_spin_Å": 2.19, "neighbours": "3 Al at 1.80 to 1.86 Å", "spin_on_each_atom": {"HSE06": 0.051, "DD-PBE0": 0.046, "r²SCAN": 0.062, "PBEsol": 0.074}, "spin_in_its_sphere_in_HSE06": {"s": 0.002, "p": 0.045}, "isotropic_a_MHz": {"HSE06": -14.7, "DD-PBE0": -14.9, "r²SCAN": -17.8, "PBEsol": -13.5}, "core's_part_of_a_in_HSE06_MHz": 7.64, "axial_b_MHz": {"HSE06": -9.71, "DD-PBE0": -8.97, "r²SCAN": -11.5, "PBEsol": -12.9}, "principal_values_in_HSE06_MHz": [-34.1, -5.03, -4.88], "axis_of_b_in_HSE06": "0.71 -0.41 0.58", "quadrupole_coupling_eQVzz/h_MHz": {"HSE06": 3.94, "DD-PBE0": 4.06, "r²SCAN": 3.65, "PBEsol": 3.27}, "η_in_HSE06": 0.44}, {"nucleus": "²⁷Al", "count": 1, "place_Å": "-1.80 2.03 -0.63", "from_the_nearest_atom_with_the_most_spin_Å": 1.85, "neighbours": "6 O at 1.84 to 2.04 Å", "spin_on_each_atom": {"HSE06": -0.008, "DD-PBE0": -0.009, "r²SCAN": -0.007, "PBEsol": -0.005}, "spin_in_its_sphere_in_HSE06": {"s": -0.003, "p": -0.004, "d": -0.001}, "isotropic_a_MHz": {"HSE06": -28.4, "DD-PBE0": -30.9, "r²SCAN": -24.8, "PBEsol": -22.2}, "axial_b_MHz": {"HSE06": -0.9, "DD-PBE0": -0.86, "r²SCAN": -0.86, "PBEsol": -1.0}, "principal_values_in_HSE06_MHz": [-30.2, -27.8, -27.3], "axis_of_b_in_HSE06": "0.95 0.09 -0.31", "quadrupole_coupling_eQVzz/h_MHz": {"HSE06": -5.58, "DD-PBE0": -5.61, "r²SCAN": -5.41, "PBEsol": -5.46}, "η_in_HSE06": 0.45}, {"nucleus": "¹⁷O", "count": 1, "place_Å": "-0.07 -1.01 -2.24", "from_the_nearest_atom_with_the_most_spin_Å": 2.29, "neighbours": "4 Al at 1.83 to 1.99 Å", "spin_on_each_atom": {"HSE06": 0.017, "DD-PBE0": 0.016, "r²SCAN": 0.018, "PBEsol": 0.02}, "spin_in_its_sphere_in_HSE06": {"s": 0.001, "p": 0.014}, "isotropic_a_MHz": {"HSE06": -10.2, "DD-PBE0": -10.2, "r²SCAN": -11.4, "PBEsol": -10.4}, "core's_part_of_a_in_HSE06_MHz": 2.29, "axial_b_MHz": {"HSE06": -3.29, "DD-PBE0": -3.2, "r²SCAN": -3.6, "PBEsol": -3.65}, "principal_values_in_HSE06_MHz": [-16.8, -6.97, -6.82], "axis_of_b_in_HSE06": "0.80 -0.46 -0.39", "quadrupole_coupling_eQVzz/h_MHz": {"HSE06": 2.47, "DD-PBE0": 2.49, "r²SCAN": 2.41, "PBEsol": 2.29}, "η_in_HSE06": 0.46}], "agreement_between_methods": {"about": "Each is against HSE06. The overlap is 1 − Σ|s − s′|/Σ(|s| + |s′|) over all atoms, and is 1 where their spins are the same. The counts and the mean are over the shells above that have a principal value of 5 MHz or more in HSE06, and the mean is of the changes' sizes, in the principal value whose axis lies nearest to that of HSE06's largest.", "DD-PBE0": {"overlap_of_the_atoms'_spins": 0.99, "shells_with_the_same_sign_of_a": "8 of 8", "same_strongest_shell": true, "mean_change_in_the_largest_principal_value_percent": 5}, "r²SCAN": {"overlap_of_the_atoms'_spins": 0.98, "shells_with_the_same_sign_of_a": "8 of 8", "same_strongest_shell": false, "mean_change_in_the_largest_principal_value_percent": 12}, "PBEsol": {"overlap_of_the_atoms'_spins": 0.94, "shells_with_the_same_sign_of_a": "8 of 8", "same_strongest_shell": true, "mean_change_in_the_largest_principal_value_percent": 17}}, "host_crystal": {"space_group": "R-3c", "primitive_cell_Å": ["-4.7596 0.0000 0.0000", "2.3798 -4.1219 0.0000", "-2.3798 1.3740 4.3321"], "supercell_matrix": [[-2, -3, -1], [0, 2, -1], [3, 0, -1]], "nearest_image_Å": 12.7}, "run_times": ["a rough start in PBEsol or PBEsol+U, an HSE06 relaxation, and the couplings in HSE06 and then in the three other methods, in VASP (192 atoms): 5,649 s on 16 vCPUs (AMD EPYC)."]}